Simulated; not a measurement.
{"formula": "LaOSe", "space_group": "Cmce", "property": "infrared spectrum", "method": {"name": "r²SCAN, from the harmonic vibrations at Γ and the Born charges", "program": "dft", "known_error": "In our tests of r²SCAN on 200 measured infrared and Raman lines of 41 crystals, half of the frequencies were within 1.6% and nine in ten within 7%, soft ones worst, but no intensity was compared with a measurement."}, "notes": ["By symmetry, the optical modes are 4Ag + 5B1g + 4B2g + 5B3g, seen in Raman spectra alone; 5B1u + 4B2u + 3B3u, seen in infrared spectra alone; and 3Au, seen in neither.", "Only a few kinds of bond are examined in naming a mode's motion, so it may also stretch others.", "The lines are at their harmonic, transverse frequencies. Stability away from Γ wasn't calculated. Intensities are areas, averaged over directions and for a mole of the formula as it's written. A relative one has the largest as 100, and is null where symmetry forbids the line. Brackets give the direction of the field that is absorbed. Only the main shares of the kinetic energy are given."], "values": {"infrared_active_lines": 12, "strongest_line_cm-1": 265, "its_intensity_km_per_mol": 649, "total_intensity_km_per_mol": 2046, "highest_polar_longitudinal_frequency_cm-1": 487, "lines": [{"frequency_cm-1": 45, "symmetry": "B3g", "relative_intensity": null, "raman_active": true, "kinetic_energy": "Se 96%"}, {"frequency_cm-1": 77, "symmetry": "B1u (∥ c)", "relative_intensity": 2, "raman_active": false, "kinetic_energy": "Se 70%, La 27%"}, {"frequency_cm-1": 78, "symmetry": "B2u (∥ b)", "relative_intensity": 2, "raman_active": false, "kinetic_energy": "Se 70%, La 27%"}, {"frequency_cm-1": 97, "symmetry": "B1g", "relative_intensity": null, "raman_active": true, "kinetic_energy": "La 81%, Se 19%"}, {"frequency_cm-1": 108, "symmetry": "Au", "relative_intensity": null, "raman_active": false, "kinetic_energy": "Se 97%"}, {"frequency_cm-1": 108, "symmetry": "B1u (∥ c)", "relative_intensity": 0, "raman_active": false, "kinetic_energy": "La 96%"}, {"frequency_cm-1": 122, "symmetry": "B2g", "relative_intensity": null, "raman_active": true, "kinetic_energy": "La 86%"}, {"frequency_cm-1": 122, "symmetry": "B3u (∥ a)", "relative_intensity": 16, "raman_active": false, "kinetic_energy": "Se 64%, La 36%"}, {"frequency_cm-1": 123, "symmetry": "B1g", "relative_intensity": null, "raman_active": true, "kinetic_energy": "La 100%"}, {"frequency_cm-1": 126, "symmetry": "Au", "relative_intensity": null, "raman_active": false, "kinetic_energy": "La 96%"}, {"frequency_cm-1": 129, "symmetry": "B2g", "relative_intensity": null, "raman_active": true, "kinetic_energy": "Se 84%, La 16%"}, {"frequency_cm-1": 130, "symmetry": "B3g", "relative_intensity": null, "raman_active": true, "kinetic_energy": "La 97%"}, {"frequency_cm-1": 131, "symmetry": "B2u (∥ b)", "relative_intensity": 5, "raman_active": false, "kinetic_energy": "Se 96%"}, {"frequency_cm-1": 131, "symmetry": "B1u (∥ c)", "relative_intensity": 6, "raman_active": false, "kinetic_energy": "Se 93%"}, {"frequency_cm-1": 132, "symmetry": "B1g", "relative_intensity": null, "raman_active": true, "kinetic_energy": "Se 79%, La 19%"}, {"frequency_cm-1": 151, "symmetry": "Ag", "relative_intensity": null, "raman_active": true, "kinetic_energy": "Se 100%"}, {"frequency_cm-1": 189, "symmetry": "Ag", "relative_intensity": null, "raman_active": true, "kinetic_energy": "La 97%"}, {"frequency_cm-1": 198, "symmetry": "B2u (∥ b)", "relative_intensity": 4, "raman_active": false, "kinetic_energy": "La 96%"}, {"frequency_cm-1": 198, "symmetry": "B2g", "relative_intensity": null, "raman_active": true, "kinetic_energy": "La 98%"}, {"frequency_cm-1": 243, "symmetry": "B1u (∥ c)", "relative_intensity": 60, "raman_active": false, "kinetic_energy": "O 93%", "motion": "stretches La–O"}, {"frequency_cm-1": 244, "symmetry": "B3u (∥ a)", "relative_intensity": 0, "raman_active": false, "kinetic_energy": "O 100%", "motion": "stretches La–O"}, {"frequency_cm-1": 250, "symmetry": "Ag", "relative_intensity": null, "raman_active": true, "kinetic_energy": "O 97%", "motion": "stretches La–O"}, {"frequency_cm-1": 258, "symmetry": "Ag", "relative_intensity": null, "raman_active": true, "kinetic_energy": "Se 97%", "motion": "stretches Se–Se"}, {"frequency_cm-1": 265, "symmetry": "B2u (∥ b)", "relative_intensity": 100, "raman_active": false, "kinetic_energy": "O 86%", "motion": "stretches La–O"}, {"frequency_cm-1": 267, "symmetry": "B1g", "relative_intensity": null, "raman_active": true, "kinetic_energy": "O 98%", "motion": "stretches La–O"}, {"frequency_cm-1": 279, "symmetry": "B3g", "relative_intensity": null, "raman_active": true, "kinetic_energy": "Se 89%", "motion": "stretches Se–Se"}, {"frequency_cm-1": 289, "symmetry": "B3g", "relative_intensity": null, "raman_active": true, "kinetic_energy": "O 89%", "motion": "stretches La–O"}, {"frequency_cm-1": 290, "symmetry": "B1u (∥ c)", "relative_intensity": 43, "raman_active": false, "kinetic_energy": "O 96%", "motion": "stretches La–O"}, {"frequency_cm-1": 370, "symmetry": "B2g", "relative_intensity": null, "raman_active": true, "kinetic_energy": "O 100%", "motion": "stretches La–O"}, {"frequency_cm-1": 372, "symmetry": "B1g", "relative_intensity": null, "raman_active": true, "kinetic_energy": "O 100%", "motion": "stretches La–O"}, {"frequency_cm-1": 390, "symmetry": "B3u (∥ a)", "relative_intensity": 75, "raman_active": false, "kinetic_energy": "O 93%", "motion": "stretches La–O"}, {"frequency_cm-1": 477, "symmetry": "B3g", "relative_intensity": null, "raman_active": true, "kinetic_energy": "O 99%", "motion": "stretches La–O"}, {"frequency_cm-1": 478, "symmetry": "Au", "relative_intensity": null, "raman_active": false, "kinetic_energy": "O 100%", "motion": "stretches La–O"}]}, "structure": {"cell": {"a": 13.621, "b": 6.086, "c": 6.082}, "sites": [["La", "8d", 0.1666, 0, 0], ["O", "8e", 0.25, 0.2432, 0.25], ["Se", "8f", 0, 0.1385, 0.6392]], "relaxed_in": "r²SCAN", "starting_structure": "a calculated one, made by putting other elements into a structure from the Materials Project or the Crystallography Open Database and relaxing it with the learned potential PET-OMat"}, "ground_state": {"method": "r²SCAN", "program": "dft", "energy_above_hull_meV_per_atom": 29, "magnetic_order": "none"}, "notes_on_the_results": {"notes": ["The Born charges, as means over directions and each element's atoms, are 4.27 for La, −2.92 for O and −1.35 for Se. A line's dipole needn't follow from the mean Born charges, since their principal values run from −2.32 to −0.28 for Se.", "The remaining notes are on the crystal's structure and ground state.", "At its size, the gap in r²SCAN is typically 20 to 40% too narrow, by our tests, and can be under half the real one."]}, "run_times": {"this_property": ["r²SCAN DFPT Γ-point phonons, permittivity and Born charges with their ground state (12 atoms, 64 k-points, further k-points of its own for the field's response): 66 s on 16 vCPUs (AMD EPYC)."]}}